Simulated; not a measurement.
{"formula": "EuBi3O4Cl3", "space_group": "I4mm", "property": "Bader charges", "method": {"name": "r²SCAN+rVV10, with Bader's analysis of the density", "program": "our DFT code", "known_error": "In our tests on over 100 crystals, our DFT code's and VASP's mean charges of an element differed by 0.01 e in the median, and by about 0.3 e at most, in perchlorates, where our DFT code's match a calculation with all the electrons."}, "notes": ["Sites are numbered by element in the order of the structure's list, and are given only where an element's atoms differ by 0.05 e or more.", "A Bader charge is not an oxidation state: in a salt it's usually smaller, and in an alloy it also counts how the atoms share the space.", "Our own script averages the atoms' charges, and gives any maximum of the density on a bond between two like atoms of a non-metal or metalloid to those atoms.", "Electrons between the atoms, as in an electride, count as an atom's unless the density has a maximum there.", "The values leave out spin–orbit coupling.", "The remaining notes are on the crystal's structure and ground state.", "r²SCAN puts Eu's filled 4f levels too high, which narrows the gap of a compound of divalent Eu or closes it, and its volume can be 5% too small.", "Without a U, r²SCAN+rVV10 can turn an insulating oxide or halide with moments into a metal."], "caution": "The crystal's structure or ground state is in some doubt; see the notes after the results.", "structure": {"cell": {"a": 3.949, "c": 26.212}, "sites": [["Eu", "2a", 0, 0, 0], ["Bi", "2a", 0, 0, 0.2649], ["Bi", "2a", 0, 0, 0.4079], ["Bi", "2a", 0, 0, 0.6725], ["O", "4b", 0, 0.5, 0.2204], ["O", "4b", 0, 0.5, 0.4462], ["Cl", "2a", 0, 0, 0.1237], ["Cl", "2a", 0, 0, 0.5455], ["Cl", "2a", 0, 0, 0.824]], "relaxed_in": "r²SCAN+rVV10", "starting_structure": "a calculated one, made by putting other elements into a structure from the Materials Project or the Crystallography Open Database and relaxing it with the learned potential PET-OMat"}, "values": {"mean_charges_e": {"Eu": 1.78, "Bi": 1.84, "O": -1.26, "Cl": -0.75}, "charges_of_unlike_sites_e": {"Bi1": 1.81, "Bi2": 1.8, "Bi3": 1.91, "Cl1": -0.71, "Cl2": -0.79, "Cl3": -0.77}, "mean_basin_volumes_Å3": {"Eu": 17.0, "Bi": 19.4, "O": 12.5, "Cl": 26.4}}, "ground_state": {"method": "r²SCAN+rVV10", "program": "our DFT code", "energy_above_hull_meV_per_atom": 11, "magnetic_order": "ferromagnetic", "kind_of_order_is_decided_in_this_method": false}, "notes_on_the_results": {"notes": ["The remaining notes are on the crystal's structure and ground state.", "The magnetic order is undecided, since the lowest states are too close to rank with confidence.", "r²SCAN+rVV10 can choose the wrong magnetic order in a metal."]}, "run_times": {"this_property": ["Our DFT code, r²SCAN+rVV10 single point with Bader charges (11 atoms, 576 k-points, spin-polarised): 93 s on 16 vCPUs (Intel Xeon)."]}}